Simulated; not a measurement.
{"step": "Al(dmap)I2* → AlI2* + dmap*", "abbreviations": {"dmap": "1-dimethylamino-2-propoxide, C5H12NO"}, "face": "Ni₂Al₃(10-11)", "about": "Part of a network of reactions for the thermal atomic layer deposition of Ni2Al3 on itself. The slab was cut from the crystal at rev-vdW-DF2's lattice (a = 4.023, c = 4.895 Å), and is 8.5 Å thick, with its lowest 56% of atoms held and Al outermost. In rev-vdW-DF2 it had the lowest surface energy of 27 endings of 9 low-index faces that aren't polar, each in its smallest cell, at chemical potentials midway between those of the film's equilibria with its two neighbouring solids. In rev-vdW-DF2's tests of this slab with Cl, CO and an adatom, a finer k-mesh than the energies' moved an energy of adsorption by up to 0.01 eV (0.9%), a wider cell (where the site was the same) by 0.01 eV (0.9%), and more held layers by 0.04 eV (2.9%), where the percentages are of those energies' mean size.", "method": "Plane-wave PAW DFT in our DFT code. rev-vdW-DF2 made the structures and vibrations, from starts that learned potentials proposed, and r²SCAN+rVV10, optB88-vdW and RPBE are single points on those structures. optB88-vdW is close kin to rev-vdW-DF2, so their agreement shows little, and RPBE has no dispersion, so it binds large fragments too weakly. A star marks what is adsorbed. Each fragment is alone in its cell on a clean face, where a film that grows is crowded and rough. Energies are electronic, with no zero-point energy unless they say so. The slab is Al96Ni48, with its lowest 80 atoms held, in a cell of 1.93 nm² by 27.5 Å, with a dipole correction. Its k-mesh is 2×2 shifted for structures and 3×3 for energies, which are extrapolated from a Gaussian smearing of 0.2 eV. Each energy had a search for lower electronic states. rev-vdW-DF2's also tested for a magnet, and the other methods have spin only where it found one. Wavenumbers are with the slab held still, so by the reduced mass the stretch of a bond to one of its atoms is too low, by up to about half where that atom is much the lighter. Reactants and products are each at their lowest found, and apart, from runs that aren't among those timed here. Free molecules and solids were relaxed in rev-vdW-DF2 too, in cells and meshes of their own, and each method has one cutoff for them and the slab. Atoms count as bonded within 1.22 times the sum of their covalent radii plus 0.1 Å, and hollows of different stacking aren't told apart.", "search": "The learned potential PET-MAD began 64 scans, and refined the lowest, which it also tried at 24 other places. Another learned potential climbed from 32 copies of the lowest tops. A second search began from a low pose of Al(dmap)I2* that DFT had relaxed. DFT tried 5 of the lowest paths, and a lower one may exist. Moves between sites and conformers are taken to be faster than the step. One calculator jumped between all these structures, which is the likely cause of any warning on its trajectory's energy.", "known_errors": ["Against 15 barriers of small molecules on Ru, Rh, Ir and NiAl, derived from measurements (three are those of functionals that match molecular beams, one of them RPBE), the mean absolute error was 0.41 eV (46% of the mean size) in rev-vdW-DF2, 0.50 (55%) in r²SCAN+rVV10, 0.35 (39%) in optB88-vdW and 0.16 (18%) in RPBE. On average rev-vdW-DF2 put the 7 from the gas 0.56 eV (77%) too low, the 5 splittings on the surface 0.29 eV (31%) too low and the 3 recombinations 0.28 eV (22%) too high. In rev-vdW-DF2, 29 differences between them of over 0.2 eV (0.87 on average) were 58% off, and 86% had the right sign. So rev-vdW-DF2 missed our pass mark (0.2 eV and 25%, with differences under 50% off and 85% right in sign). RPBE met it. Trends between faces are barely tested. No measured case had a halogen, a precursor or a large ligand, or was on Mo or a silicide.", "In all 26 whole reactions that were checked against tabulated enthalpies (of metal halides, carbonyls and RuO₄), all four methods put the way from the gaseous precursor to the film too far uphill, by a mean 1.6 to 1.9 eV a molecule (47% to 57% of the mean size). Their spread doesn't show this error, and how it's shared among the steps is unknown.", "A random 162 steps were searched again on PET-MAD alone, about three times as hard and from another seed. In rev-vdW-DF2 its top was over 0.1 eV lower (about 14% of a typical barrier) in 24, and that much higher in 11. Only 10 of the lower ones were converged saddles that lead to the products, and those were at most 0.5 eV lower.", "As a test of the program alone, VASP made r²SCAN+rVV10 single points on the same structures for 1099 steps of smaller fragments without spin. Its barriers differed from our DFT code's by a mean 0.004 eV (0.6% of their mean size), and by at most 0.03."], "outcome": "The top is a saddle that was converged on DFT's forces, with a negative curvature along its mode. DFT relaxations from its two sides gave the structures before and after it. Those could stop at 0.05 eV/Å, so either may be a shelf and no true minimum. It's the highest point of a path of several stages, not all of which DFT followed.", "reaction_energy_eV": {"rev-vdW-DF2": 0.03, "r²SCAN+rVV10": 0.19, "optB88-vdW": 0.02, "RPBE": -0.31, "range": "0.50 eV, 364% of their mean size (0.17 eV without RPBE)", "signs": "differ, but only by RPBE's"}, "in_rev-vdW-DF2": {"apart": {"Al(dmap)I2*": "Al to 2 Al; O to 1 Al; N to 1 Al; I to 2 Al", "AlI2*": "Al to 2 Al; I to 1 Al", "dmap*": "O to 2 Al; N to 1 Al"}, "along_the_path": {"before": {"eV_against_the_top_on_the_structures_mesh": -0.49, "parting_Al1–N12_Å": 2.13, "bonded": "Al to 1 Al; O to 2 Al; I to 1 Al"}, "top": {"eV_against_the_top_on_the_structures_mesh": 0.0, "parting_Al1–N12_Å": 3.22, "bonded": "Al to 2 Al; O to 2 Al; I to 2 Al"}, "after": {"eV_against_the_top_on_the_structures_mesh": -1.17, "parting_Al1–N12_Å": 4.72, "bonded": "Al to 4 Al; O to 2 Al; N to 1 Al; I to 2 Al"}}, "at_the_top": {"bonds_to_the_slab_Å": {"Al1–Al(s)": [2.5, 2.93], "O8–Al(s)": [1.89, 1.95], "I22–Al(s)": [3.04, 3.12]}, "own_bonds_Å": {"C2–C6": 1.52, "C6–O8": 1.45, "C6–C9": 1.53, "C9–N12": 1.47, "N12–C13": 1.47, "N12–C17": 1.47, "Al1–I21": 2.56, "Al1–I22": 2.8}, "bader_charge_e": -1.76, "bader_charges_e": {"Al1": 0.66, "C2": 0.02, "C6": 0.45, "O8": -1.45, "C9": 0.32, "N12": -0.95, "C13": 0.31, "C17": 0.32, "I21": -0.72, "I22": -0.71}, "work_function_eV": {"clean": 3.88, "with_it": 3.84}, "largest_move_of_a_slab_atom_Å": 0.22}}, "notes": ["Whatever has over nine atoms other than H is in a wider cell than the rest. Each energy is taken against its own cell's clean slab.", "Past the top further bonds part, to give AlI* + dmap* + I*, so the path doesn't end at the equation's products, and any backward rate follows only from detailed balance.", "No barrier was sought between the gas and its adsorbed state."], "run_times": ["a search for a fragment's poses with the learned potential PET-MAD (166 atoms): 1,505 s on 16 vCPUs (AMD EPYC).", "a search for a step's saddles with the learned potential PET-MAD, 2 runs (166 atoms): 6,458 to 6,786 s each on 16 vCPUs (AMD EPYC, Intel Xeon).", "rev-vdW-DF2 search for a saddle and its ends in our DFT code, with the learned potential PET-MAD choosing the steps, 2 runs (166 atoms): 1,605 to 2,586 s each on 16 vCPUs (AMD EPYC, Intel Xeon).", "rev-vdW-DF2 relaxation of a slab in our DFT code (144 atoms): 128 s on 16 vCPUs (Intel Xeon).", "rev-vdW-DF2 single point on a slab in our DFT code, with a search for lower electronic states, 2 runs (144 atoms): 99 to 707 s each on 16 vCPUs (AMD EPYC, Intel Xeon).", "r²SCAN+rVV10 single point on a slab in our DFT code, with a search for lower electronic states, 2 runs (144 to 166 atoms): 337 to 380 s each on 16 vCPUs (AMD EPYC, Intel Xeon).", "optB88-vdW single point on a slab in our DFT code, with a search for lower electronic states, 2 runs (144 to 166 atoms): 102 to 379 s each on 16 vCPUs (AMD EPYC, Intel Xeon).", "RPBE single point on a slab in our DFT code, with a search for lower electronic states, 2 runs (144 to 166 atoms): 76 to 272 s each on 16 vCPUs (AMD EPYC, Intel Xeon).", "searches for saddles and their ends with a learned potential, and not DFT (166 atoms): 22 s on one shared H100.", "a run of our DFT code that needed more memory (166 atoms): 245 s on 16 vCPUs (AMD EPYC).", "rev-vdW-DF2 single point on a slab in our DFT code, with a search for lower electronic states (166 atoms): 441 s on 32 vCPUs (Intel Xeon).", "rev-vdW-DF2 force constants of an adsorbate by finite differences in our DFT code, 4 runs (166 atoms): 975 to 1,917 s each on 16 vCPUs (AMD EPYC, Intel Xeon)."]}